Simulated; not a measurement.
{"series": "Ir(acac)(CO)2* + O* → Ir(CH3C(O)CC(CH3)O)(CO)2* + OH* (acac is acetylacetonate, C5H7O2) on Ir(111)", "what_changes": "the layer that covers the face", "about": "These values are gathered from the members' own records, and the series may have further members that aren't given here. A pair of members is compared in the methods that have both. The methods disagree on it if two put it in opposite orders, each by more than any stated margin, and it's otherwise too close to tell if one is within that margin. Signs are counted likewise. A percentage is null where the mean size is within the margin. Agreement between methods doesn't show that they're right.", "quantities": [{"quantity": "the top above the reactants, in eV", "methods_and_checks": ["Plane-wave PAW DFT. rev-vdW-DF2 made the structures and vibrations, from starts that learned potentials proposed, and r²SCAN+rVV10, optB88-vdW and RPBE are single points on those structures. optB88-vdW is close kin to rev-vdW-DF2, so their agreement shows little. RPBE has no dispersion, so it binds large fragments too weakly, to the slab and to each other. A star marks what is adsorbed. Energies are electronic, with no zero-point energy unless they say so. PET-MAD ran with D3 dispersion. A covered cell keeps its whole layer, and no barrier to getting through that is counted. Against 15 barriers of small molecules on Ru, Rh, Ir and NiAl, derived from measurements (three are those of functionals that match molecular beams, one of them RPBE), the mean absolute error was 0.41 eV (46% of the mean size) in rev-vdW-DF2, 0.50 (55%) in r²SCAN+rVV10, 0.35 (39%) in optB88-vdW and 0.16 (18%) in RPBE. On average rev-vdW-DF2 put the 7 from the gas 0.56 eV (77%) too low, the 5 splittings on the surface 0.29 eV (31%) too low and the 3 recombinations 0.28 eV (22%) too high. In rev-vdW-DF2, 29 differences between them of over 0.2 eV (0.87 on average) were 58% off, and 86% had the right sign. So rev-vdW-DF2 missed our pass mark (0.2 eV and 25%, with differences under 50% off and 85% right in sign). RPBE met it. Trends between faces are barely tested. No measured case had a halogen, a precursor or a large ligand, or was on Mo or a silicide. That check is of clean faces. Among spectators only two values were checked, water's binding among O on Ru and CO's barrier to burning among O on Rh (with 0.44 of a layer, against the measured 0.5), and the mean absolute error was 0.18 eV (20% of the mean size) in rev-vdW-DF2, 0.33 (37%) in r²SCAN+rVV10, 0.18 (21%) in optB88-vdW and 0.27 (30%) in RPBE. These are too few for a pass."], "members": [{"member": "none", "rev-vdW-DF2": 1.55, "r²SCAN+rVV10": 1.58, "optB88-vdW": 1.64, "RPBE": 2.12}, {"member": "O*, 8 in the cell, or 5.0 a nm²", "rev-vdW-DF2": 1.78, "r²SCAN+rVV10": 1.78, "optB88-vdW": 1.89, "RPBE": 2.44}, {"member": "O*, 12 in the cell, or 7.4 a nm²", "note": "Its own record lists doubts.", "rev-vdW-DF2": 2.07, "r²SCAN+rVV10": 2.02, "optB88-vdW": 2.18, "RPBE": 2.82}], "agreement": {"margin": 0.05, "all methods but RPBE": {"on_each_member's_sign": {"agree": 3, "disagree": 0}, "on_each_pair's_order": {"agree": 3, "disagree": 0}}, "all methods": {"on_each_member's_sign": {"agree": 3, "disagree": 0}, "on_each_pair's_order": {"agree": 3, "disagree": 0}}, "r²SCAN+rVV10 against rev-vdW-DF2": {"on_each_member's_sign": {"agree": 3, "disagree": 0}, "on_each_pair's_order": {"agree": 3, "disagree": 0}, "mean_difference": -0.00667, "mean_absolute_difference_as_percent_of_the_mean_size": 1.5, "mean_absolute_difference_in_changes_between_members_as_percent_of_their_mean_size": 15.4}, "optB88-vdW against rev-vdW-DF2": {"on_each_member's_sign": {"agree": 3, "disagree": 0}, "on_each_pair's_order": {"agree": 3, "disagree": 0}, "mean_difference": 0.103, "mean_absolute_difference_as_percent_of_the_mean_size": 5.7, "mean_absolute_difference_in_changes_between_members_as_percent_of_their_mean_size": 3.8}, "RPBE against rev-vdW-DF2": {"on_each_member's_sign": {"agree": 3, "disagree": 0}, "on_each_pair's_order": {"agree": 3, "disagree": 0}, "mean_difference": 0.66, "mean_absolute_difference_as_percent_of_the_mean_size": 36.7, "mean_absolute_difference_in_changes_between_members_as_percent_of_their_mean_size": 34.6}}}]}